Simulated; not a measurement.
{"formula": "NdOF", "space_group": "R-3m", "property": "electronic permittivity and Born charges", "method": {"name": "HSE06 perturbation theory, with the ions held, on the structure from r²SCAN", "program": "our DFT code", "known_error": "In our tests of HSE06 on 19 crystals without moments, the electronic permittivity was typically 2% from the measured one, and at worst 35% too low, but no tested crystal had 4f in the core."}, "notes": ["The indices and the reflectance, at normal incidence, hold well below the gap and above the vibrations, and the polarisability is by Clausius and Mossotti's relation. A single permittivity is a mean over directions, and the single index and the reflectance follow from the mean electronic permittivity. The principal indices are listed lowest first, and the birefringence is their spread.", "Tensors have x along a and y in the plane of a and b, and a Born tensor is that of the atom at its site's listed position, with a row for each direction of the field.", "The structure's stability wasn't tested in HSE06.", "The remaining notes are on the crystal's structure and ground state.", "Nd is calculated as trivalent, with its 4f electrons held in the core, so their moment and levels are left out. Its PAW file is pslibrary's, regenerated with an added f projector that was set by agreement with VASP.", "The gap in r²SCAN is usually too narrow, but the 4f levels that are left out, above all Pr's and Tb's, can really lie inside a wide gap, and make the real one narrower still."], "values": {"electronic_permittivity": 3.21, "refractive_index": 1.79, "principal_refractive_indices": [1.747, 1.813, 1.813], "birefringence": 0.066, "reflectance_below_the_gap": 0.08, "electronic_polarisability_Å3_per_formula_unit": 4.54, "electronic_permittivity_tensor": [[3.29, 0, 0], [0, 3.29, 0], [0, 0, 3.05]], "born_charges_e": [{"site": "Nd", "mean": 3.81, "tensor": [[3.89, 0, 0], [0, 3.89, 0], [0, 0, 3.65]]}, {"site": "O", "mean": -2.32, "tensor": [[-2.51, 0, 0], [0, -2.51, 0], [0, 0, -1.93]]}, {"site": "F", "mean": -1.49, "tensor": [[-1.38, 0, 0], [0, -1.38, 0], [0, 0, -1.71]]}]}, "measured": ["Measured on NdOF (phase not stated): refractive index 1.82 (at 589 nm)."], "structure": {"cell": {"a": 3.967, "c": 19.748}, "sites": [["Nd", "6c", 0, 0, 0.242], ["O", "6c", 0, 0, 0.1216], ["F", "6c", 0, 0, 0.3698]], "relaxed_in": "r²SCAN", "starting_structure": "a measured one from the Crystallography Open Database"}, "ground_state": {"method": "r²SCAN", "program": "our DFT code", "energy_above_hull_meV_per_atom": 0, "magnetic_order_without_4f_moments": "none"}, "run_times": {"this_property": ["Our DFT code, HSE06 single point (6 atoms, 32 k-points): 11 s on 16 vCPUs (AMD EPYC).", "Our DFT code, HSE06 DFPT permittivity and Born charges with their ground state (6 atoms, 32 k-points, 32-point k-mesh for the field's response in a reduced basis, 864-point k-mesh for the sum of the electric susceptibility, 3×3×3 k-mesh for the exact exchange in that response): 5.3 min on 16 vCPUs (AMD EPYC).", "Together these used 87 vCPU-minutes."]}}